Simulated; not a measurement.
{"formula": "Mg2AlPaS6", "space_group": "R3", "property": "relaxed structure and formation energy", "method": {"name": "r²SCAN", "program": "dft", "known_error": "On compounds of Pa to Cm in our tests, with or without rVV10, it missed over 50 measured formation enthalpies by 0.07 to 0.08 eV per atom and 147 volumes by 2.2% on average. Its competing phases and elements may have used any of our builds. Put on one zero, their energies agreed within 0.13 meV per atom in nine of ten, but about one magnetic run in fifty ended in another state."}, "notes": ["A learned potential took the relaxation's first steps, and DFT finished it. No distortion of lower symmetry was looked for, except any that an order of spins or orbitals brings, so the crystal may be unstable against one.", "The values with spin–orbit coupling rest on a further run, with no atom moved. All the others leave it out. With Pa to Cm we haven't tested the coupling's effect on the formation energy against measurement, and it can differ much between functionals and between programs.", "The hull is built from a list of measured and predicted phases of these elements, in the same method. Most of those were relaxed by a learned potential and then loosely by DFT, which in a few left the potential's cell as it was.", "In our tests the cohesive energies of Th to Cm missed by up to 1 eV per atom.", "A label such as Mg1 counts that element's sites, in the structure's order.", "The formation energy is relative to hcp Mg, fcc Al, tetragonal Pa and orthorhombic S₈.", "Our list of phases has no other structure of this formula, so none was compared.", "Few compounds of Pa have been made, so a missing competing phase is likelier than usual.", "Protactinium has no stable isotope, so this crystal is radioactive.", "The gap in r²SCAN is typically 20 to 30% too narrow, by our tests.", "With spin–orbit coupling a gap in r²SCAN is usually too narrow, so it needn't be nearer the real one than the gap without."], "values": {"formation_energy_eV_per_atom": -1.532, "energy_above_hull_meV_per_atom": 79, "cohesive_energy_eV_per_atom": 4.64, "band_gap_eV": 1.92, "gap_is_direct": false, "least_direct_gap_eV": 2.07, "density_g_per_cm3": 3.97, "volume_Å3_per_atom": 20.86, "magnetic_order": "none", "formation_energy_with_spin_orbit_eV_per_atom": -1.539, "band_gap_with_spin_orbit_eV": 1.78, "least_direct_gap_with_spin_orbit_eV": 1.86, "dimensions_of_bonding": 3, "is_polar": true, "nearest_neighbours_Å": {"Al–S": 2.43, "Mg–S": 2.53, "Pa–S": 2.63}, "neighbours": {"Mg1": "6 S (3 at 2.53 and 3 at 2.69 Å) [MgS₆ octahedron, angles 81 to 103°]", "Mg2": "6 S (3 at 2.58 and 3 at 2.67 Å) [MgS₆ octahedron, angles 77 to 100°]", "Al": "6 S (3 at 2.43 and 3 at 2.46 Å) [AlS₆ octahedron, angles 85 to 96°]", "Pa": "6 S (3 at 2.63 and 3 at 2.65 Å) [PaS₆ octahedron, angles 85 to 95°]", "S1": "1 Al at 2.43 Å, 2 Mg at 2.58 and 2.69 Å and 1 Pa at 2.65 Å", "S2": "1 Al at 2.46 Å, 2 Mg at 2.53 and 2.67 Å and 1 Pa at 2.63 Å"}, "shortest_distances_of_other_pairs_Å": {"Mg–Pa": 3.4, "Mg–Al": 3.41}, "lowest_mixture_of_other_formulas": [{"formula": "Pa2S5", "space_group": "C2/c", "share_of_atoms": 0.35, "formation_energy_eV_per_atom": -1.766, "structure_is_from": "Alexandria"}, {"formula": "MgAl2S4", "space_group": "Pnma", "share_of_atoms": 0.35, "formation_energy_eV_per_atom": -1.401, "structure_is_from": "the Materials Project"}, {"formula": "MgS", "space_group": "Fm-3m", "share_of_atoms": 0.3, "formation_energy_eV_per_atom": -1.677, "structure_is_from": "the Materials Project"}], "energy_above_that_mixture_meV_per_atom": 79}, "structure": {"cell": {"a": 6.415, "c": 17.563}, "sites": [["Mg", "3a", 0, 0, 0], ["Mg", "3a", 0, 0, 0.4993], ["Al", "3a", 0, 0, 0.6936], ["Pa", "3a", 0, 0, 0.1934], ["S", "9b", 0.0239, 0.3348, 0.7651], ["S", "9b", 0.0382, 0.672, 0.2722]], "relaxed_in": "r²SCAN", "before_relaxation": {"source": "a calculated one from the Alexandria database", "space_group": "R3", "cell": {"a": 6.439, "c": 17.626}, "sites": [["Mg", "3a", 0, 0, 0], ["Mg", "3a", 0, 0, 0.4993], ["Al", "3a", 0, 0, 0.693], ["Pa", "3a", 0, 0, 0.193], ["S", "9b", 0.0252, 0.3349, 0.7652], ["S", "9b", 0.0389, 0.6732, 0.2721]]}}, "notes_on_the_results": {"notes": ["Through its 6 S, Mg1 shares a face with 1 Pa, edges with 3 Al, and corners with 6 Mg (Mg–S–Mg 127 to 131°) and 3 Pa. Through its 6 S, Mg2 shares a face with 1 Al, edges with 3 Pa, and corners with 6 Mg (Mg–S–Mg 127 to 131°) and 3 Al. Through its 6 S, Al shares a face with 1 Mg, edges with 3 Mg, and corners with 3 Mg and 6 Pa. Through its 6 S, Pa shares a face with 1 Mg, edges with 3 Mg, and corners with 3 Mg and 6 Al.", "No moments survive from a start with parallel spins.", "The band gap is indirect, from a point near k = (0.33, 0.19, 0.33) to the zone-boundary point k = (0, 0, 1.5). The least direct gap lies at a point near k = (0.33, 0.19, 0.33). Here k is in the reciprocal axes of the conventional cell."]}, "run_times": {"relaxation_and_ground_state": ["The learned potential PET-MAD, first guess at the structure, which DFT may not use (10 atoms): 9 s on 4 vCPUs (Intel Xeon).", "r²SCAN single point, 3 runs (10 atoms): from 6 s (3×3×3 k-mesh) to 23 s (6×6×6 k-mesh) on 4 vCPUs (Intel Xeon), summing to 47 s.", "r²SCAN relaxation (10 atoms, 4×4×4 k-mesh, 5 steps): 16 s on 4 vCPUs (Intel Xeon).", "r²SCAN single point with band energies, 3 runs (10 atoms, 4×4×4 k-mesh): from 11 s (bands at 30 k-points) to 16 s (bands at 69 k-points) on 4 vCPUs (Intel Xeon), summing to 40 s.", "r²SCAN+SOC single point with band energies (10 atoms, 3×3×3 k-mesh, bands at 9 k-points): 14 s on 4 vCPUs (Intel Xeon).", "r²SCAN+SOC single point with band energies (10 atoms, 3×3×3 k-mesh, with a search for the band edges over many further k-points): 11 s on 16 vCPUs (Intel Xeon).", "Together these used 11 vCPU-minutes."]}}